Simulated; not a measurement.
{"material": "amorphous SiO₂/largely crystalline HfO₂ with an oxide layer of 50% Mg and 50% Th", "family": "dipole layers between amorphous silica and largely crystalline hafnia", "design": {"dopant": "Th", "codopant": "Mg", "share": 50}, "added_cations_1e14_per_cm2": {"Mg": 3.63, "Th": 3.63}, "method": "Learned potentials made this structure. NEP89 quenched the two films, and PET-MAD relaxed them, and then, with every mass set to 25 u, melted the middle of the stack at 5000 K, held it at 3200 K for 4.5 ps, cooled it to 1400 K in 9 ps and then to 100 K, and relaxed it. r²SCAN at 500 eV (PAW, Γ point, dipole correction) then relaxed it for up to 12 steps, towards 0.12 eV/Å. Atoms tagged 0 stayed where the potentials put them, and those tagged 2 moved as one body. The undoped stacks' and crystalline oxides' values were calculated beforehand in the DFT code, with the same PAW files. A threshold shift is the vacuum step of a blank, which is the same stack with a layer of HfO₂, less this stack's.", "check_against_measurements": "This method missed its check: for six elements, differences between mean shifts were 0.32 V off, where 0.25 was allowed and predicting no change gives 0.44. That supports a large change's direction, and not its size. The other quantities are unchecked. No measured shift was compared for Th.", "limits": "There is no silicon channel, gate metal or fixed charge, and the layer was put at the interface by hand. The potentials have no explicit long-range electrostatics. PET-MAD's energies favour large dipoles more than r²SCAN's do, so it probably exaggerates differences between layers. The slab's free faces can set its gap. The melt's height is fixed by an assumed volume for each oxide, which the added thickness mostly repeats.", "note": "This is one small glass. Its step scatters from glass to glass by 0.6 to 1.2 V, depending on the layer, so only the mean of many is a prediction. A state's shares are as the DFT code divides it among the atoms, and another division would give other shares.", "zero_of_the_shifts": "The blank only adds HfO₂ to HfO₂, which should shift nothing, yet its vacuum step lies 0.26 ± 0.05 V from that of the stack with no layer, for an unknown cause. So the zero of these shifts is unsure by about that much, and those from the blank were mostly more negative than the measured ones.", "threshold_shift_of_all_cells_V": {"mean": -0.279, "standard_error": 0.066, "cells": 128, "mean_from_the_stack_with_no_layer": -0.014}, "r2SCAN": {"vacuum_step_hafnia_less_silica_eV": -1.533, "slab_gap_eV": 3.778, "highest_filled_state_shares": {"Si": 0.0, "O": 0.86, "Hf": 0.03, "Th": 0.11, "Mg": 0.0}, "lowest_empty_state_shares": {"Si": 0.0, "O": 0.4, "Hf": 0.59, "Th": 0.01, "Mg": 0.0}, "threshold_shift_V": 0.006, "largest_force_left_eV_per_angstrom": 0.092, "dopants": {"Mg": {"effective_coordination_number": 4.49, "oxygen_bond_angstrom": 2.034, "share_of_its_oxygens_on_Si": 0.11, "share_of_its_oxygens_on_Hf": 0.84}, "Th": {"effective_coordination_number": 4.76, "oxygen_bond_angstrom": 2.291, "share_of_its_oxygens_on_Si": 0.33, "share_of_its_oxygens_on_Hf": 0.61}}, "Si_O_Si_bridges": 44, "oxygens_on_one_Si": 8, "O_O_bonds": 0}, "structure_from_the_learned_potentials": {"cell_angstrom": [10.5, 10.5, 29.0], "elements": "Si Si O O Si O Si O Si Si O O O O O O Si O O Si O O Si O O O O O Si O O O O Si O O Si Si O O Si O Si Si O O Si Si O O O O O O Si O O O O O O O Si O O Si O Si Si O O Si O O O Hf Hf O Hf Hf O Hf Hf O O O O O O Hf O O O O O O O O O Hf Hf O O O Hf Hf O O O Hf O O O O Hf O Hf O O Hf Hf O Hf Hf Hf Hf O O O O O Hf O Hf O O O O O Hf O O O Hf O O O Th O Th O O O O Mg Mg O Th Mg O Th O O Mg", "tags": "10101111000111100010000110110000000110011110001110101001110001100001000111221222111212212211122122212112111212222121112212112121112222112121112211111111111111111111", "positions_angstrom": [[0.566, 3.715, 11.94], [3.743, 7.962, 6.168], [9.75, 6.858, 10.551], [6.683, 7.696, 8.063], [6.949, 7.101, 12.018], [1.717, 8.27, 13.79], [8.062, 9.779, 10.962], [2.722, 5.642, 9.243], [7.82, 4.75, 7.221], [2.595, 2.684, 7.497], [5.491, 1.182, 6.334], [1.683, 0.362, 14.851], [5.677, 7.132, 13.025], [7.766, 8.544, 12.033], [6.764, 9.872, 10.001], [7.615, 5.301, 8.739], [2.109, 6.927, 8.477], [10.08, 1.79, 8.333], [6.386, 6.737, 10.532], [6.416, 6.373, 8.947], [4.412, 10.348, 8.296], [3.906, 3.559, 7.816], [4.159, 0.345, 6.76], [8.577, 0.634, 11.712], [7.964, 6.106, 16.771], [9.396, 4.462, 7.057], [4.29, 4.878, 12.851], [4.538, 0.536, 10.695], [6.806, 7.455, 6.451], [1.114, 6.364, 7.345], [6.284, 1.548, 8.83], [2.072, 2.208, 8.933], [2.573, 7.153, 5.315], [4.028, 4.717, 8.937], [5.128, 5.672, 8.284], [0.129, 3.494, 10.363], [10.132, 8.041, 9.55], [6.64, 1.864, 7.265], [7.368, 5.939, 6.195], [2.178, 3.66, 11.911], [1.78, 9.892, 13.552], [0.163, 5.099, 12.638], [10.17, 0.902, 12.01], [9.496, 8.738, 6.523], [3.752, 9.564, 5.868], [1.523, 3.654, 6.824], [4.426, 0.708, 12.299], [0.574, 2.15, 9.546], [4.366, 4.026, 10.37], [0.493, 5.216, 5.128], [4.524, 2.029, 15.728], [6.892, 3.44, 6.988], [3.077, 10.385, 12.715], [9.544, 8.254, 8.084], [1.056, 6.641, 5.753], [1.278, 7.942, 9.446], [9.479, 9.346, 10.284], [0.547, 0.982, 10.643], [3.296, 7.754, 7.732], [2.926, 1.389, 6.606], [8.011, 1.134, 6.868], [0.341, 10.092, 12.742], [3.779, 3.711, 11.864], [10.473, 7.84, 5.57], [5.292, 7.533, 5.835], [9.605, 1.288, 6.839], [10.063, 10.273, 6.458], [5.498, 0.282, 9.457], [0.107, 3.94, 6.12], [7.954, 8.522, 5.981], [10.096, 2.412, 5.731], [5.096, 5.861, 13.861], [0.583, 9.32, 20.154], [0.081, 0.887, 17.969], [1.826, 4.012, 22.055], [8.546, 0.51, 23.437], [3.208, 0.43, 16.194], [4.544, 7.516, 21.862], [3.299, 0.513, 23.447], [5.96, 2.262, 22.337], [6.054, 7.532, 18.383], [6.996, 9.516, 18.444], [1.569, 2.319, 18.533], [9.797, 4.015, 21.851], [0.177, 2.283, 20.179], [9.796, 0.513, 21.855], [4.595, 2.266, 23.813], [5.781, 9.33, 20.233], [4.545, 0.516, 21.859], [0.713, 5.763, 22.337], [5.474, 0.466, 18.079], [0.221, 3.989, 18.146], [5.444, 5.677, 20.146], [9.794, 7.514, 21.852], [1.825, 7.514, 22.057], [8.723, 8.983, 19.257], [9.843, 2.265, 23.811], [7.403, 9.264, 23.861], [7.402, 5.758, 23.866], [1.373, 5.737, 18.148], [5.96, 9.263, 22.339], [6.229, 4.974, 14.628], [5.644, 2.285, 20.131], [2.152, 2.263, 23.872], [1.862, 8.913, 18.534], [9.654, 0.324, 19.684], [0.268, 7.504, 17.979], [2.154, 9.263, 23.872], [8.466, 6.001, 19.67], [3.298, 7.513, 23.449], [7.075, 0.512, 22.045], [4.545, 4.02, 21.861], [1.825, 0.513, 22.059], [5.411, 4.119, 17.935], [0.712, 2.262, 22.34], [3.345, 9.23, 19.898], [6.985, 5.578, 18.425], [2.868, 7.048, 18.809], [9.844, 9.259, 23.811], [8.549, 7.509, 23.438], [9.544, 4.21, 19.783], [7.402, 2.26, 23.86], [4.299, 0.538, 19.709], [4.607, 7.613, 19.767], [0.711, 9.262, 22.34], [8.19, 5.456, 14.85], [7.075, 4.013, 22.047], [2.046, 2.479, 16.564], [7.652, 1.896, 16.476], [3.093, 2.233, 19.958], [7.072, 7.51, 22.053], [3.298, 4.012, 23.448], [9.844, 5.76, 23.808], [8.548, 4.01, 23.436], [0.525, 5.711, 20.17], [2.842, 4.229, 18.472], [4.595, 5.763, 23.823], [7.691, 9.24, 16.603], [2.152, 5.763, 23.868], [4.415, 3.838, 19.758], [7.862, 0.813, 19.134], [7.881, 3.741, 18.825], [4.597, 9.265, 23.817], [5.958, 5.76, 22.344], [1.974, 5.66, 16.287], [9.256, 3.907, 15.06], [2.389, 8.94, 16.652], [10.2, 7.255, 12.716], [10.453, 2.362, 12.743], [3.743, 4.04, 16.17], [8.809, 0.56, 14.507], [2.689, 0.469, 18.246], [5.754, 0.266, 13.047], [9.477, 7.092, 14.804], [9.782, 7.479, 19.871], [2.592, 7.431, 15.406], [4.093, 6.252, 15.038], [9.779, 1.892, 15.748], [9.113, 7.821, 16.656], [8.025, 6.126, 12.761], [6.575, 0.362, 15.146], [4.647, 9.828, 15.53], [4.259, 2.321, 12.505], [6.8, 2.204, 18.243]]}, "structure_after_r2SCAN": {"cell_angstrom": [10.5, 10.5, 29.0], "elements": "Si Si O O Si O Si O Si Si O O O O O O Si O O Si O O Si O O O O O Si O O O O Si O O Si Si O O Si O Si Si O O Si Si O O O O O O Si O O O O O O O Si O O Si O Si Si O O Si O O O Hf Hf O Hf Hf O Hf Hf O O O O O O Hf O O O O O O O O O Hf Hf O O O Hf Hf O O O Hf O O O O Hf O Hf O O Hf Hf O Hf Hf Hf Hf O O O O O Hf O Hf O O O O O Hf O O O Hf O O O Th O Th O O O O Mg Mg O Th Mg O Th O O Mg", "tags": "10101111000111100010000110110000000110011110001110101001110001100001000111221222111212212211122122212112111212222121112212112121112222112121112211111111111111111111", "positions_angstrom": [[0.508, 3.676, 11.913], [3.743, 7.962, 6.168], [9.757, 6.889, 10.584], [6.683, 7.696, 8.063], [6.875, 7.082, 12.02], [1.648, 8.321, 13.773], [7.99, 9.754, 10.959], [2.718, 5.641, 9.239], [7.82, 4.75, 7.221], [2.595, 2.684, 7.497], [5.491, 1.182, 6.334], [1.518, 0.396, 14.816], [5.574, 7.107, 12.997], [7.707, 8.516, 12.027], [6.674, 9.851, 10.028], [7.615, 5.301, 8.739], [2.109, 6.927, 8.477], [10.08, 1.79, 8.333], [6.351, 6.727, 10.527], [6.416, 6.373, 8.947], [4.412, 10.348, 8.296], [3.906, 3.559, 7.816], [4.159, 0.345, 6.76], [8.489, 0.634, 11.67], [7.623, 6.119, 16.738], [9.396, 4.462, 7.057], [4.025, 4.942, 12.831], [4.466, 0.624, 10.663], [6.806, 7.455, 6.451], [1.114, 6.364, 7.345], [6.284, 1.548, 8.83], [2.072, 2.208, 8.933], [2.573, 7.153, 5.315], [4.028, 4.717, 8.937], [5.128, 5.672, 8.284], [0.082, 3.495, 10.332], [10.124, 8.059, 9.559], [6.64, 1.864, 7.265], [7.368, 5.939, 6.195], [2.113, 3.486, 11.864], [1.67, 9.938, 13.516], [0.186, 5.065, 12.637], [10.077, 0.898, 11.964], [9.496, 8.738, 6.523], [3.752, 9.564, 5.868], [1.523, 3.654, 6.824], [4.33, 0.742, 12.268], [0.571, 2.15, 9.54], [4.338, 4.029, 10.381], [0.493, 5.216, 5.128], [4.236, 2.063, 15.747], [6.892, 3.44, 6.988], [2.924, 10.493, 12.649], [9.544, 8.254, 8.084], [1.056, 6.641, 5.753], [1.27, 7.956, 9.428], [9.4, 9.351, 10.253], [0.5, 0.975, 10.631], [3.296, 7.754, 7.732], [2.926, 1.389, 6.606], [8.011, 1.134, 6.868], [0.219, 10.097, 12.724], [3.704, 3.698, 11.85], [10.473, 7.84, 5.57], [5.292, 7.533, 5.835], [9.605, 1.288, 6.839], [10.063, 10.273, 6.458], [5.461, 0.309, 9.466], [0.107, 3.94, 6.12], [7.954, 8.522, 5.981], [10.096, 2.412, 5.731], [4.917, 5.863, 13.828], [0.198, 9.365, 20.143], [-0.272, 0.914, 17.956], [1.411, 4.055, 22.034], [8.13, 0.554, 23.416], [2.967, 0.458, 16.223], [4.129, 7.56, 21.84], [2.884, 0.556, 23.425], [5.545, 2.306, 22.315], [5.676, 7.562, 18.362], [6.627, 9.534, 18.448], [1.222, 2.369, 18.533], [9.381, 4.058, 21.829], [-0.193, 2.331, 20.156], [9.38, 0.557, 21.833], [4.18, 2.309, 23.792], [5.398, 9.37, 20.211], [4.13, 0.56, 21.837], [0.297, 5.806, 22.315], [5.087, 0.481, 18.035], [-0.135, 4.041, 18.109], [5.075, 5.718, 20.137], [9.379, 7.557, 21.83], [1.41, 7.558, 22.035], [8.345, 9.018, 19.26], [9.428, 2.309, 23.79], [6.988, 9.307, 23.839], [6.987, 5.802, 23.844], [1.028, 5.791, 18.104], [5.545, 9.306, 22.317], [6.05, 4.929, 14.518], [5.269, 2.32, 20.106], [1.737, 2.306, 23.851], [1.491, 8.964, 18.532], [9.273, 0.371, 19.662], [-0.091, 7.551, 17.951], [1.738, 9.307, 23.85], [8.102, 6.05, 19.626], [2.882, 7.556, 23.427], [6.659, 0.556, 22.024], [4.13, 4.064, 21.84], [1.41, 0.556, 22.037], [5.056, 4.17, 17.908], [0.297, 2.306, 22.319], [2.972, 9.269, 19.889], [6.626, 5.624, 18.389], [2.49, 7.087, 18.823], [9.429, 9.302, 23.79], [8.134, 7.553, 23.416], [9.183, 4.26, 19.745], [6.986, 2.304, 23.838], [3.927, 0.578, 19.689], [4.225, 7.646, 19.748], [0.296, 9.305, 22.318], [7.97, 5.456, 14.834], [6.66, 4.056, 22.025], [1.717, 2.515, 16.56], [7.399, 1.91, 16.47], [2.733, 2.286, 19.95], [6.656, 7.554, 22.032], [2.882, 4.056, 23.426], [9.428, 5.804, 23.787], [8.133, 4.053, 23.414], [0.151, 5.763, 20.142], [2.477, 4.274, 18.463], [4.179, 5.807, 23.801], [7.331, 9.25, 16.61], [1.736, 5.807, 23.846], [4.058, 3.884, 19.734], [7.474, 0.838, 19.142], [7.509, 3.784, 18.824], [4.181, 9.309, 23.796], [5.542, 5.804, 22.323], [1.746, 5.757, 16.279], [9.06, 3.935, 15.034], [2.123, 8.985, 16.687], [10.13, 7.206, 12.768], [10.329, 2.353, 12.71], [3.416, 4.068, 16.157], [8.524, 0.52, 14.52], [2.321, 0.522, 18.264], [5.616, 0.187, 13.009], [9.254, 7.095, 14.816], [9.421, 7.515, 19.844], [2.504, 7.53, 15.428], [3.949, 6.28, 15.032], [9.515, 1.891, 15.72], [8.774, 7.845, 16.623], [7.94, 6.089, 12.744], [6.31, 0.366, 15.144], [4.333, 9.833, 15.458], [4.287, 2.361, 12.526], [6.462, 2.237, 18.208]]}, "run_times": ["melt and quench of 2 cells with the learned potential PET-MAD, 64 runs (164 atoms): 2,047 to 6,307 s each on 4 vCPUs (AMD EPYC, Intel Xeon).", "r²SCAN relaxation, 128 runs (164 atoms): 174 to 1,179 s each on 16 vCPUs (AMD EPYC, Intel Xeon).", "HSE06 single point, 4 runs (164 atoms): 700 to 747 s each on 16 vCPUs (AMD EPYC)."]}